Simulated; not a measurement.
{"formula": "CsRbHgF6", "space_group": "P3m1", "property": "effective masses", "method": {"name": "r²SCAN without spin–orbit coupling or phonons, as the bare bands' conductivity masses, averaged over each edge's carriers at 300 K", "program": "The DFT code and BoltzTraP2 26.3.1"}, "notes": ["A carrier's mass is the harmonic mean over directions.", "The distance to the next band is the least at one k-point, among the states within 0.1 eV of the edge.", "The masses are averaged over magnetic domains.", "Spin–orbit coupling on its heavy atoms can change the masses markedly.", "The moments are held in their order, which a real crystal may have lost at 300 K. Another order, even of nearly the same energy, can halve or double a heavy mass.", "Values are capped at 50 mₑ. A heavier mass is only rough, and the interpolation's noise can make it far too light.", "The remaining notes are on the crystal's structure and ground state.", "The gap of a halide in r²SCAN is typically 25 to 35% too narrow, by our tests.", "r²SCAN can choose the wrong magnetic order, or give one to a crystal that really has none."], "caution": "Some of these results are doubtful; see the notes after them.", "values": {"electron_mass_mₑ": 13, "electron_masses_by_direction_mₑ": {"in the ab plane": 8.8, "along c": "over 50"}, "electron_density_of_states_mass_mₑ": 17, "effective_density_of_conduction_states_at_300_K_per_cm3": 1.7e+21, "distance_to_the_next_conduction_band_of_its_spin_eV": 0.03, "hole_mass_mₑ": 23, "hole_masses_by_direction_mₑ": {"in the ab plane": 16, "along c": "over 50"}, "hole_density_of_states_mass_mₑ": 18, "effective_density_of_valence_states_at_300_K_per_cm3": 1.9e+21, "distance_to_the_next_valence_band_of_its_spin_eV": 0.03}, "structure": {"cell": {"a": 6.241, "c": 4.905}, "sites": [["Cs", "1a", 0, 0, 0], ["Rb", "1b", "1/3", "2/3", 0.4285], ["Hg", "1c", "2/3", "1/3", 0.7125], ["F", "3d", 0.5017, 0.4983, 0.9326], ["F", "3d", 0.828, 0.172, 0.4818]], "relaxed_in": "r²SCAN", "starting_structure": "a calculated one from the Alexandria database"}, "ground_state": {"method": "r²SCAN", "program": "dft", "energy_above_hull_meV_per_atom": 2, "magnetic_order": "antiferromagnetic"}, "notes_on_the_results": {"notes": ["Electrons: 8.83 mₑ in the ab plane and 210 along c, with a harmonic mean of 13.0. Their density-of-states mass, with all bands and valleys, is 16.8 mₑ. At the edge's own wavevector, the next band of its spin lies 0.11 eV higher. Among the states within 0.1 eV of the edge, that vertical distance falls to about 0.03 eV.", "Holes: 15.8 mₑ in the ab plane and 290 along c, with a harmonic mean of 23.1. Their density-of-states mass, with all bands and valleys, is 17.6 mₑ. At the edge's own wavevector, the next band of its spin lies 0.10 eV lower. Among the states within 0.1 eV of the edge, that vertical distance falls to about 0.03 eV.", "The gap of these bands, 1.22 eV, is well under HSE06's, 2.55, so their edges may be other states than the real ones, or have other shapes.", "The magnetic cell is twice as large as the crystal's primitive cell. That folds the bands, so the next band can be the same one, brought from another wavevector."], "on_the_method": {"known_error": "We have no test on magnets or on bands as narrow as its electrons' and holes', whose masses depend strongly on the functional, and whose real carriers often hop as small polarons."}}, "run_times": {"this_property": ["r²SCAN single point with band energies, 4 runs (18 atoms, 144 k-points, spin-polarised): from 86 s (bands at 55 k-points) to 4.8 min (bands at 297 k-points) on 16 vCPUs, summing to 11 min.", "BoltzTraP2, band interpolation and Boltzmann transport (18 atoms, 8 bands, 312 irreducible k-points): 4 s on 4 vCPUs (AMD EPYC).", "Together these used 2.8 vCPU-hours."]}}